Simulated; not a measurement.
{"formula": "KYGeS4", "space_group": "P2_1", "property": "lattice thermal conductivity", "of": {"temperature_K": 300}, "method": {"name": "the phonons' Boltzmann equation with three-phonon, four-phonon and isotope scattering, and wave-like tunnelling between branches, on forces from r²SCAN+rVV10", "program": "The DFT code, phono3py 4.13 and FourPhonon 1.3, with our own scripts for the force constants", "known_error": "In our test of r²SCAN near 300 K on 44 crystals that are bonded in three dimensions, it lay typically 13% above single crystals' measured values and 50% above polycrystals', and one in ten was off by a factor of 2."}, "notes": ["The crystal is taken as perfectly ordered, and any mixing of its elements on one kind of site, as in a solid solution, would usually lower the conductivity, and greatly if their masses differ widely.", "The conductivity is a mean over directions, for the perfect lattice as it is at 0 K, whether or not that survives to this temperature.", "The force constants were fitted to the forces in 142 randomly displaced supercells, with Born charges found by perturbation theory with r²SCAN.", "The strongest bonds set the cubic forces' share, which says little of a loosely held atom.", "The carriers' medians are weighted by the heat that each mode carries, and that of the free path needn't be the product of the other two. These medians follow whichever modes still carry the heat, so more scattering can raise them.", "The carriers' speed along a direction is only its part that way, and the figures that name no direction are of the mean.", "Branches are counted from the lowest at each wavevector.", "The phonons' mesh has 567 wavevectors, and a listed mode's share of the heat is that of all its equivalent wavevectors together. The modes nearest Γ also stand for the longer waves that the mesh misses, so their shares, and those of the lowest frequencies, depend on the mesh.", "Tunnelling between branches is in the conductivity, and is left out of the shares of the heat and of the medians.", "An element's sites are numbered in the order in which the structure lists them.", "Wavevectors q are in the reciprocal axes of the conventional cell.", "The remaining notes are on the crystal's structure and ground state.", "The gap in r²SCAN+rVV10 is typically 20 to 30% too narrow, by our tests."], "values": {"conductivity_W_per_m_K": 1.2, "conductivity_by_axis_W_per_m_K": {"a": 1.6, "b": 1.4, "c": 0.7}, "principal_conductivities_W_per_m_K": [0.59, 1.4, 1.6], "isotopically_pure_conductivity_W_per_m_K": 1.2, "conductivity_in_100_nm_grains_W_per_m_K": 0.96, "conductivity_by_axis_within_one_100_nm_grain_W_per_m_K": {"a": 1.2, "b": 1.2, "c": 0.57}, "frequency_below_which_heat_is_carried_in_100_nm_grains_cm-1": {"50%": 44, "90%": 168}, "percent_of_heat_by_the_lowest_three_branches_in_100_nm_grains": 74, "lattice_thermal_diffusivity_mm2_per_s": 0.78, "isochoric_heat_capacity_MJ_per_m3_K": 1.52, "heat_carriers": {"median_free_path_nm": 16, "median_speed_km_per_s": 2.3, "median_lifetime_ps": 6.3, "percent_of_heat_capacity_that_carries_half_the_heat": 0.78}, "heat_carriers_along_the_best_direction": {"median_speed_km_per_s": 1.9, "median_lifetime_ps": 6.3, "percent_of_heat_capacity_that_carries_half_the_heat": 0.39}, "heat_carriers_along_the_worst_direction": {"median_speed_km_per_s": 1.3, "median_lifetime_ps": 8.2, "percent_of_heat_capacity_that_carries_half_the_heat": 0.3}, "frequency_below_which_heat_is_carried_cm-1": {"50%": 37, "90%": 131}, "percent_of_heat_by_frequency_cm-1": {"0 to 25": 18, "25 to 50": 46, "50 to 75": 17, "75 to 100": 5, "100 to 125": 3, "125 to 150": 1, "150 to 175": 2, "175 to 200": 1, "200 to 225": 1, "over 225": 5}, "percent_of_heat_by_branch": {"1": 22, "2": 28, "3": 30, "4": 2, "5": 1, "6": 1, "7 to 42": 17}, "modes_that_carry_the_most_heat": [{"branch": 3, "at": "q = (1/9, 0, 0)", "equivalent_wavevectors": 2, "frequency_cm-1": 28, "speed_km_per_s": 4.9, "lifetime_ps": 31, "percent_of_heat": 5.7}, {"branch": 3, "at": "q = (0, 1/9, 0)", "equivalent_wavevectors": 2, "frequency_cm-1": 27, "speed_km_per_s": 4.6, "lifetime_ps": 18, "percent_of_heat": 2.7}, {"branch": 2, "at": "q = (1/9, 1/9, 0)", "equivalent_wavevectors": 4, "frequency_cm-1": 25, "speed_km_per_s": 3.0, "lifetime_ps": 21, "percent_of_heat": 2.4}, {"branch": 3, "at": "q = (1/9, 1/9, 0)", "equivalent_wavevectors": 4, "frequency_cm-1": 35, "speed_km_per_s": 4.2, "lifetime_ps": 9.7, "percent_of_heat": 2.2}, {"branch": 3, "at": "q = (0, 1/9, 1/7)", "equivalent_wavevectors": 4, "frequency_cm-1": 30, "speed_km_per_s": 3.9, "lifetime_ps": 9.7, "percent_of_heat": 1.9}, {"branch": 2, "at": "q = (1/9, 1/9, −1/7)", "equivalent_wavevectors": 4, "frequency_cm-1": 27, "speed_km_per_s": 3.1, "lifetime_ps": 14, "percent_of_heat": 1.7}, {"branch": 2, "at": "q = (0, 1/9, 0)", "equivalent_wavevectors": 2, "frequency_cm-1": 14, "speed_km_per_s": 2.4, "lifetime_ps": 36, "percent_of_heat": 1.5}, {"branch": 3, "at": "q = (1/9, 1/9, −1/7)", "equivalent_wavevectors": 4, "frequency_cm-1": 39, "speed_km_per_s": 4.3, "lifetime_ps": 6.3, "percent_of_heat": 1.5}], "heat_capacity_weighted_anharmonic_linewidth_percent_of_frequency": 2.8, "cubic_forces_at_classical_thermal_displacements_percent_of_harmonic": 18, "four_phonon_percent_of_heat_carrying_phonons_scattering": 12, "tunnelling_percent_of_conductivity": 13}, "structure": {"cell": {"a": 6.462, "b": 6.639, "c": 8.515, "beta": 107.81}, "sites": [["K", "2a", 0.2393, 0, 0.4375], ["Y", "2a", 0.2698, 0.0158, 0.9476], ["Ge", "2a", 0.2782, 0.4812, 0.1777], ["S", "2a", 0.0667, 0.4173, 0.9247], ["S", "2a", 0.0764, 0.4787, 0.3411], ["S", "2a", 0.4717, 0.7417, 0.7773], ["S", "2a", 0.4859, 0.752, 0.2057]], "relaxed_in": "r²SCAN+rVV10", "starting_structure": "a calculated one from the Materials Project"}, "ground_state": {"method": "r²SCAN+rVV10", "program": "dft", "energy_above_hull_meV_per_atom": 0, "magnetic_order": "none"}, "notes_on_the_results": {"notes": ["The direction of the lowest principal value lies 2° from the normal to a and b.", "The conductivity would be 13% higher without four-phonon scattering, and unchanged in the relaxation-time approximation.", "Our own correction for the longest sound waves, which phono3py's mesh samples poorly, gives 12% of the conductivity.", "The grains' walls are taken to scatter every phonon. The conductivity in grains includes 0.16 W/(m K) of tunnelling, which was calculated again with the walls' scattering added to the modes' widths. The values by axis within one grain include tunnelling.", "Tunnelling isn't calculated again for the mean values without four-phonon scattering and with one isotope of each element, but is held at 0.16 W/(m K).", "By the fitted force constants, the lowest optical mode at Γ is 74 cm⁻¹, with 82% of its kinetic energy on K; and the lowest mode of the waves that double the cell, at q = (0, 0, 1/2), is 27 cm⁻¹, moving the atoms mostly along b, with 42% of its kinetic energy on S (12% on S1 and 10% on S4), 31% on Y and 24% on Ge. Under 40 cm⁻¹ the fit can be off by tens of cm⁻¹, and can hide a weak instability. A mode can be low because its atoms are heavy, so these shares needn't show which atom is held most loosely.", "A separate calculation of its harmonic spectrum, by frozen waves, found no imaginary mode at its own wavevectors."]}, "run_times": {"this_property": ["Drawing of randomly displaced supercells: 2 s on 4 vCPUs (AMD EPYC).", "r²SCAN+rVV10 single point, 146 runs: from 7 s (42 atoms, 6 k-points) to 34 s (70 atoms, 2×2×2 k-mesh) on 16 vCPUs, summing to 31 min.", "r²SCAN DFPT permittivity and Born charges with their ground state (14 atoms, 48 k-points, further k-points of its own for the field's response): 24 s on 16 vCPUs (AMD EPYC).", "phono3py and FourPhonon, phonon Boltzmann transport with three-phonon scattering and randomly sampled four-phonon processes, after a fit of force constants to given forces (14 atoms, 567 three-phonon q-points): 8.2 min on 16 vCPUs (AMD EPYC).", "Together these used 10 vCPU-hours."]}}